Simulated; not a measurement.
{"formula": "MgGa2SiAs4", "space_group": "I-42m", "property": "point defect", "of": {"defect": "Al on Si's site"}, "method": {"name": "HSE06 supercell at one k-point, with the atoms held where r²SCAN left them after a search in PBEsol, and corrected for its size", "program": "VASP 6.6.1, with our DFT code for the band gap and the permittivities, and pydefect 0.10.1 for the correction", "known_error": "Only two deep acceptors' levels were checked, which were 0.06 and 0.13 eV deeper than measured."}, "notes": ["Charges from +1 to −1 were calculated, in a supercell of 48 atoms whose images lie 10.7 Å apart. There, at one mean-value k-point, away from Γ, VASP relaxed eight defect structures with PBEsol, and then, with r²SCAN, the best at each charge that the defect held. A relaxation stops, often at its first step in the second functional, once it is predicted to gain under 4 meV more in the first or 8 meV in the second, and that gain is counted. One that runs out of steps may have up to 50 meV left. The size correction (after Kumagai and Oba) uses a static permittivity of 12.5.", "Only the nearest neighbours are listed, so longer bonds may be left out.", "The remaining notes are on the crystal's structure and ground state.", "The gap in r²SCAN is typically 20 to 30% too narrow, by our tests."], "caution": "Some of these results are doubtful; see the notes after them.", "values": {"host_band_gap_eV": 1.55, "stable_charges": [0, -1], "transition_levels": [{"charges": "0/-1", "above_valence_band_eV": null, "below_conduction_band_eV": null}]}, "structure": {"cell": {"a": 5.769, "c": 11.111}, "sites": [["Mg", "2a", 0, 0, 0], ["Ga", "4d", 0, 0.5, 0.25], ["Si", "2b", 0, 0, 0.5], ["As", "8i", 0.2341, 0.2341, 0.3751]], "relaxed_in": "r²SCAN", "starting_structure": "a calculated one from the Alexandria database"}, "ground_state": {"method": "r²SCAN", "program": "our DFT code", "energy_above_hull_meV_per_atom": 14, "magnetic_order": "none"}, "notes_on_the_results": {"notes": ["VASP then ran HSE06 on two of the defect's structures and on the perfect cell, with the atoms held. Those are the states that were stable in r²SCAN or might become so, and the hybrid hasn't tested any other charge. The valence-band top is the perfect cell's highest level, moved by r²SCAN's step from its k-point to the true top, and the gap of 1.6 eV is HSE06's by our DFT code.", "A carrier is widely spread in the hybrid. In so small a cell its exchange with itself and the size correction then make its level too deep, so that isn't settled. In our tests such acceptors came out 0.15 to 0.35 eV deeper than measured.", "As the Fermi level rises through the gap, the defect's charge goes from 0 to −1. (0/−1) isn't settled, and came out 0.16 eV above the valence-band top and 1.39 eV below the conduction-band bottom. No positive state was found to be stable in the gap.", "Counting from the valence-band top, the study from r²SCAN's energies, in the same gap, has (0/−1) shallow, about 0.038 eV from the valence-band top by a hydrogen-like model.", "At a charge of −1, it has 4 As at 2.42 Å, where Si had 4 As at 2.36 Å. At a charge of 0, with one unpaired electron, it has 4 As at 2.41 to 2.45 Å, where Si had 4 As at 2.36 Å.", "At a charge of 0 a carrier has a wide orbital, which in so small a cell gains up to 0.12 eV too much by exchange with itself, so it may be bound that much less."]}, "run_times": {"this_property": ["Our DFT code, r²SCAN single point (8 atoms, 75 k-points): 7 s on 4 vCPUs (AMD EPYC).", "Our DFT code, HSE06 single point with band energies (8 atoms, 75 k-points, bands at 2 k-points): 46 s on 16 vCPUs (AMD EPYC).", "Our DFT code, r²SCAN single point with band energies (8 atoms, 5×5×5 k-mesh, bands at 4 k-points): 8 s on 4 vCPUs (AMD EPYC).", "Our DFT code, r²SCAN DFPT Γ-point phonons, permittivity and Born charges with their ground state (8 atoms, 147 k-points, 8×8×8 k-mesh for the density and further k-points of its own for the field's response): 46 s on 16 vCPUs (AMD EPYC).", "pydefect, finite-size charge corrections, 8 runs: 2 s each on 4 vCPUs (AMD EPYC), summing to 16 s.", "Its runs, timed or not, include those on the perfect crystal, and the semilocal search for the defect's structures."]}}